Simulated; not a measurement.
{"formula": "Ba8SbP3Br4", "space_group": "R-3m", "property": "relaxed structure and formation energy", "method": {"name": "r²SCAN+rVV10", "program": "dft"}, "notes": ["A learned potential took the relaxation's first steps, and DFT finished it. No distortion of lower symmetry was looked for, except any that an order of spins or orbitals brings, so the crystal may be unstable against one.", "The values with spin–orbit coupling rest on a further run, with no atom moved. All the others leave it out.", "The hull is built from a list of measured and predicted phases of these elements, in the same method. Most of those were relaxed by a learned potential and then loosely by DFT, which in a few left the potential's cell as it was.", "A label such as Ba1 counts that element's sites, in the structure's order.", "Our list of phases has no other structure of this formula, so none was compared.", "The gap in r²SCAN+rVV10 is typically 20 to 30% too narrow, by our tests.", "With spin–orbit coupling a gap in r²SCAN+rVV10 is usually too narrow, so it needn't be nearer the real one than the gap without."], "caution": "Some of these results are doubtful; see the notes after them.", "values": {"formation_energy_eV_per_atom": -1.825, "energy_above_hull_meV_per_atom": 20, "cohesive_energy_eV_per_atom": 4.15, "band_gap_eV": 1.22, "density_g_per_cm3": 4.45, "volume_Å3_per_atom": 38.11, "magnetic_order": "none", "formation_energy_with_spin_orbit_eV_per_atom": -1.824, "band_gap_with_spin_orbit_eV": 1.11, "dimensions_of_bonding": 3, "is_polar": false, "nearest_neighbours_Å": {"Ba–P": 3.2, "Ba–Sb": 3.32, "Ba–Br": 3.42}, "neighbours": {"Ba1": "3 P at 3.22 Å and 3 Br at 3.52 Å [BaP₃Br₃ octahedron, angles 85 to 95°]", "Ba2": "2 P at 3.20 Å, 1 Sb at 3.32 Å and 3 Br (1 at 3.42 and 2 at 3.54 Å)", "Sb": "6 Ba at 3.32 Å [octahedron, angles 84 to 96°]", "P": "6 Ba (4 at 3.20 and 2 at 3.22 Å)", "Br1": "6 Ba at 3.42 Å", "Br2": "6 Ba (2 at 3.52 and 4 at 3.54 Å)"}, "lowest_mixture_of_other_formulas": [{"formula": "Ba2PBr", "space_group": "R-3m", "share_of_atoms": 0.75, "formation_energy_eV_per_atom": -1.852, "structure_is_by_analogy": true}, {"formula": "Ba5Sb3Br", "space_group": "P6_3/mcm", "share_of_atoms": 0.188, "formation_energy_eV_per_atom": -1.577, "structure_is_by_analogy": true}, {"formula": "BaBr2", "space_group": "Pnma", "share_of_atoms": 0.062, "formation_energy_eV_per_atom": -2.556, "structure_is_from": "the Materials Project"}], "energy_above_that_mixture_meV_per_atom": 20}, "structure": {"cell": {"a": 9.517, "c": 23.322}, "sites": [["Ba", "6c", 0, 0, 0.2613], ["Ba", "18h", 0.1606, 0.8394, 0.5931], ["Sb", "3a", 0, 0, 0], ["P", "9e", 0.5, 0, 0], ["Br", "3b", 0, 0, 0.5], ["Br", "9d", 0.5, 0, 0.5]], "relaxed_in": "r²SCAN+rVV10", "before_relaxation": {"source": "a calculated one from the Alexandria database", "space_group": "R-3m", "cell": {"a": 9.577, "c": 24.047}, "sites": [["Ba", "6c", 0, 0, 0.2628], ["Ba", "18h", 0.1599, 0.8401, 0.5943], ["Sb", "3a", 0, 0, 0], ["P", "9e", 0.5, 0, 0], ["Br", "3b", 0, 0, 0.5], ["Br", "9d", 0.5, 0, 0.5]]}}, "notes_on_the_results": {"notes": ["Through its 3 P and 3 Br, Ba1 shares edges with 12 Ba, and corners with 6 Ba (Ba–P/Br–Ba 180°). Through its 2 P and 3 Br, Ba2 shares edges with 8 Ba, and corners with 9 Ba (Ba–P/Br–Ba 88 to 180°). That count leaves out Sb.", "The formation energy is relative to bcc Ba, rhombohedral Sb, black P (measured enthalpies usually start from red P or else from white P, which lies higher) and solid Br₂.", "No moments survive from a start with parallel spins.", "Whether the band gap is direct is left open, since the calculated cell is nearly 4 copies of a smaller one, whose bands it folds together."], "on_the_method": {"known_error": "On compounds with a large volume per atom in our tests, it missed measured formation enthalpies by 0.06 eV per atom and volumes by 1.7% on average. Its competing phases and elements may have used any of our builds. Put on one zero, their energies agreed within 0.13 meV per atom in nine of ten, but about one magnetic run in fifty ended in another state."}}, "run_times": {"relaxation_and_ground_state": ["The learned potential PET-MAD, first guess at the structure, which DFT may not use (16 atoms): 12 s on 4 vCPUs (AMD EPYC).", "r²SCAN+rVV10 single point, 2 runs (16 atoms): 13 s (2×2×2 k-mesh) and 25 s (16 k-points, spin-polarised) on 4 vCPUs (Intel Xeon).", "r²SCAN+rVV10 relaxation, 2 runs (16 atoms): 13 s (4×4×4 k-mesh, 2 steps) and 14 s (16 k-points, 6 steps) on 16 vCPUs (Intel Xeon).", "r²SCAN+rVV10 single point with band energies (16 atoms, 16 k-points, bands at 32 k-points): 14 s on 16 vCPUs (Intel Xeon).", "r²SCAN+rVV10 single point with band energies (16 atoms, 16 k-points, bands at 5 k-points): 18 s on 4 vCPUs (Intel Xeon).", "r²SCAN+rVV10+SOC single point with band energies, 2 runs (16 atoms, 2×2×2 k-mesh): 14 s (bands at 10 k-points) and 17 s (with a search for the band edges over many further k-points) on 16 vCPUs (Intel Xeon).", "Together these used 24 vCPU-minutes."]}}